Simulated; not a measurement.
{"formula": "Nb2RuB2", "space_group": "Immm", "property": "optical response and colour of a metal", "method": {"name": "r²SCAN", "program": "dft", "known_error": "In our tests on 21 metals, its reflectance near 633 nm missed the measured one by 4 percentage points in the median, but by 19 to 28 in copper, TiN and AuAl₂, and in an earlier test by 38 in VN."}, "notes": ["The spectrum is that of independent particles, without local fields or spin–orbit coupling. The free electrons' damping isn't calculated, but taken as 0.1 eV. The transitions between bands are smeared by 0.1 eV, and their lifetimes, which would smooth peaks and dips, are left out.", "A reflectance is a flat surface's at normal incidence, and the colour is that of its mirror reflection in daylight. They and ε are means over polarisations. The film is free-standing and has that mean ε, and the sunlight is AM1.5G. The sphere is far smaller than the wavelength, and a value for a range is a mean over photon energy.", "These are the figures of the magnetic order that is given, and can change much with that order. The plasma energy and colour can be far off if the moments are false.", "The lowest plasmon is taken as the first energy at which ε₁ rises through zero with an ε₂ under 2, or under 5 if that zero is sharp. The strongest peak of energy loss can lie far higher. Over 8 eV ε₁ often grazes zero, so the plasmon can be many eV wide, and another zero could have counted. Its energy hasn't been tested against measurement."], "caution": "The crystal's structure or ground state is in some doubt; see the notes after the results.", "values": {"unscreened_plasma_energy_of_free_electrons_eV": 4.81, "least_unscreened_plasma_energy_over_polarisations_eV": 4.27, "polarisation_of_plasmon_and_onset": "along a", "lowest_plasmon_eV": 22.8, "interband_onset_eV": null, "reflectance_percent": {"450 nm": 54, "550 nm": 53, "633 nm": 55, "650 nm": 56}, "permittivity_at_633_nm": {"ε1": 1.1, "ε2": 21}, "interband_ε2": {"0.5 eV": 92, "0.75 eV": 62, "1 eV": 43, "1.25 eV": 31, "1.5 eV": 25, "2 eV": 21, "3 eV": 17, "5 eV": 11}, "colour_CIELAB": {"L*": 78, "a*": 1, "b*": 0, "C*": 1}, "sunlight_absorbed_by_an_opaque_piece_percent": 39, "daylight_through_a_10_nm_film_percent": 20, "width_of_hyperbolic_range_eV": 0.0, "absorption_of_a_small_sphere_in_water_um2_per_um3": {"400 to 700 nm": 12, "700 to 1350 nm": 4.6}, "mean_interband_ε2_from_800_to_2500_nm": 47}, "structure": {"cell": {"a": 3.22, "b": 4.883, "c": 7.588}, "sites": [["Nb", "4i", 0, 0, 0.2938], ["Ru", "2b", 0, 0.5, 0.5], ["B", "4g", 0, 0.3168, 0]], "relaxed_in": "r²SCAN", "starting_structure": "a calculated one from the Alexandria database"}, "ground_state": {"method": "r²SCAN", "program": "dft", "energy_above_hull_meV_per_atom": 76, "magnetic_order": "ferromagnetic", "kind_of_order_is_decided_in_this_method": false}, "notes_on_the_results": {"notes": ["The free electrons' plasma energy is 4.81 eV (5.3 along a, 4.8 along b and 4.3 along c). The plasmon is given for light polarised along a, where the crystal conducts best. That polarisation's ε₁ first rises through zero at 2.12 eV, but with an ε₂ of 19 that is too damped to count as a plasmon. The lowest zero that is sharp, or has little loss, is the plasmon at 22.80 eV.", "For light polarised along a, the ε₂ of the transitions between bands is already over 1 at 0.3 eV, the lowest energy that is looked at, so no onset is given. A clear window, in which it stays under 1 just above the plasmon, is looked for only where the plasmon lies under 5 eV.", "At 633 nm, by axis, ε is −2.9 + 20i along a, −2.3 + 21i along b and 8.4 + 23i along c. Depending on the polarisation, it reflects 56% along a, 57% along b and 52% along c, a contrast of 5 points.", "The absorption of a small sphere of it in water has no strong, clear peak between 0.5 and 5 eV, but rises to 44 μm² per μm³ by 5 eV. The sphere's plasmon needs ε₁ near −3.5 and a small ε₂.", "From 1.13 eV to 2.16 eV, ε₁ is negative for one polarisation and positive for another, and that is the widest of several such stretches. But to count as hyperbolic it has to be larger in size than ε₂ in both, and no such range is 0.05 eV wide. Within that stretch it comes nearest at 1.52 eV, where ε is −5.8 + 24i along a, −7.5 + 27i along b and 7.0 + 26i along c.", "The remaining notes are on the crystal's structure and ground state.", "The magnetic order is undecided, since the lowest states are too close to rank with confidence. DFT often gives a metal weak moments that the real one lacks, so this one's may not be real."]}, "run_times": {"this_property": ["r²SCAN single point with independent-particle optics (5 atoms, 1,536 k-points, 768-point k-mesh for the optics, 60 bands, k·p interpolation between the k-points, spin-polarised): 2.2 min on 4 vCPUs (Intel Xeon)."]}}